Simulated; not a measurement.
{"formula": "BaMg11Ag", "space_group": "C2/m", "property": "plasma frequency and Fermi velocity", "method": {"name": "r²SCAN", "program": "The DFT code and BoltzTraP2 26.3.1", "known_error": "In our tests on 28 metals, its plasma frequencies missed the measured ones by 13% in the median and were mostly too high, most of all in the magnets Fe and FeSn, at 1.7 and 2.6 times the measured."}, "notes": ["BoltzTraP2 interpolated the bands from 4365 irreducible k-points. The sums over the Fermi surface are at 300 K, without spin–orbit coupling. The plasma frequency is Drude's, unscreened. All electrons are taken to have one mean free path λ, which isn't calculated. Correlations that make electrons heavier are left out."], "values": {"plasma_frequency_eV": 4.07, "rms_fermi_velocity_1e5_m_per_s": 5.78, "resistivity_times_mean_free_path_1e-16_ohm_m2": 19.0, "lowest_plasma_frequency_eV": 3.63, "highest_plasma_frequency_eV": 4.63, "resistivity_times_mean_free_path_along_best_axis_1e-16_ohm_m2": 15.9, "resistivity_times_mean_free_path_along_worst_axis_1e-16_ohm_m2": 21.9}, "structure": {"cell": {"a": 5.79, "b": 14.86, "c": 7.871, "beta": 109.71}, "sites": [["Ba", "2a", 0, 0, 0], ["Mg", "2c", 0, 0, 0.5], ["Mg", "4e", 0.25, 0.25, 0], ["Mg", "8j", 0.1015, 0.3915, 0.2297], ["Mg", "8j", 0.1746, 0.176, 0.3597], ["Ag", "2d", 0, 0.5, 0.5]], "relaxed_in": "r²SCAN", "starting_structure": "a calculated one from the Alexandria database"}, "ground_state": {"method": "r²SCAN", "program": "dft", "energy_above_hull_meV_per_atom": 17, "magnetic_order": "none"}, "notes_on_the_results": {"notes": ["The plasma frequency is 4.63 eV at 9° from a, 3.88 at 9° from the normal to the ab plane and 3.63 along b, with a root mean square of 4.07. On their own k-mesh, these sums have 0.47 states per eV and atom at the Fermi level.", "The resistivity times λ is 15.9 × 10⁻¹⁶ Ω m² at 14° from a, 20.4 at 14° from the normal to the ab plane and 21.9 along b, with a harmonic mean of 19.0."]}, "run_times": {"this_property": ["r²SCAN single point with band energies, 11 runs (13 atoms, 160 k-points): from 14 s (bands at 77 k-points) to 71 s (bands at 1,455 k-points) on 16 vCPUs (AMD EPYC), summing to 6.9 min.", "BoltzTraP2, band interpolation and Boltzmann transport, 4 runs (13 atoms, 8 bands): from 4 s (77 irreducible k-points) to 13 s (1,525 irreducible k-points) on 4 vCPUs (Intel Xeon), summing to 29 s.", "BoltzTraP2, band interpolation and Boltzmann transport (13 atoms, 8 bands, 4,365 irreducible k-points): 47 s on 32 vCPUs (Intel Xeon).", "Together these used 2.3 vCPU-hours."]}}